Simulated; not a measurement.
{"formula": "Ba6SbSe2I3", "space_group": "C2/m", "property": "Mössbauer parameters", "of": {"nucleus": "121Sb"}, "method": {"name": "r²SCAN+rVV10", "program": "dft", "known_error": "In our tests its isomer shifts missed 16 measured ones by 0.5 mm/s on average, and its quadrupole couplings missed 83 measured ones of various elements, three of them Sb's, by 10% in the median."}, "notes": ["The parameters are for atoms at rest. Velocities are for the γ ray of 37.13 keV. The coupling is eQVzz, for the ground level's tabulated quadrupole moment Q of −543 mb (Stone, IAEA, INDC(NDS)-0833, 2021).", "The isomer shift is against InSb, from the density at the nucleus by a straight line that is fitted to the measured shifts of 16 sites. In our tests that line put InSb itself at +0.47 mm/s, and not at zero. How well it ranks similar crystals hasn't been tested.", "Spin–orbit coupling is left out, which can move the gradients at and beside Sb and I. In our tests it moved some heavy elements' by next to nothing, and Bi's in Bi₂Se₃ by over half."], "values": {"sites": {"Sb": {"isomer_shift_mm_per_s": 1.13, "quadrupole_coupling_mm_per_s": -1.27, "Vzz_1e21_V_per_m2": 2.89, "asymmetry": 0.06, "Vzz_axis": "at 60° to its shortest bond (to Ba)"}}}, "structure": {"cell": {"a": 8.338, "b": 14.45, "c": 8.53, "beta": 109.02}, "sites": [["Ba", "4i", 0.2685, 0, 0.7812], ["Ba", "8j", 0.2442, 0.1705, 0.2208], ["Sb", "2a", 0, 0, 0], ["Se", "4g", 0, 0.3329, 0], ["I", "2d", 0, 0.5, 0.5], ["I", "4h", 0, 0.1632, 0.5]], "relaxed_in": "r²SCAN+rVV10", "starting_structure": "a calculated one from the Alexandria database"}, "ground_state": {"method": "r²SCAN+rVV10", "program": "dft", "energy_above_hull_meV_per_atom": 0, "magnetic_order": "none"}, "notes_on_the_results": {"notes": ["By Löwdin's projections, Sb's valence shell holds 1.49 s and 3.97 p electrons, of which the p orbital along the axis of Vzz holds 1.33 electrons, and the two across it 1.32 each on average. These counts move charge from anions to cations, so they compare only between sites with like neighbours, and to about 0.03 electron. In our tests an imbalance of under 0.2 electron followed the gradient poorly. In a few test crystals an s electron was worth about −19 mm/s of shift, and a p electron +1."]}, "run_times": {"this_property": ["r²SCAN+rVV10 single point with electric field gradients, 2 runs (12 atoms): 25 s (192 k-points) and 60 s (448 k-points) on 16 vCPUs (Intel Xeon).", "r²SCAN+rVV10 single point (12 atoms, 192 k-points): 43 s on 16 vCPUs (Intel Xeon).", "Together these used 34 vCPU-minutes."]}}